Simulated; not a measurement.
{"formula": "KLiZnSe2", "space_group": "I-4m2", "property": "band gap", "method": {"name": "HSE06, without phonons or spin–orbit coupling, but for the values that name the coupling", "program": "dft", "known_error": "In our tests on 150 semiconductors to which it gave 1 to 4 eV, HSE06 missed the measured gap by 0.3 eV on average, and was up to about 1 eV too narrow in ionic ones."}, "notes": ["HSE06's band edges were sought on its k-mesh, at points where the ground state's bands lie at or near their edges, and where its own levels pointed to a narrower gap. So a place that symmetry doesn't fix is usually taken from those bands, and is only rough.", "In our tests on 16 gaps under 4 eV, HSE06 with the coupling was 0.2 eV narrower than measured on average, and it can be 1 eV narrower in an ionic crystal.", "Coordinates of k are in the reciprocal axes of the conventional cell."], "values": {"band_gap_eV": 2.87, "gap_type": "indirect", "valence_top_at": "near k = (0.13, 0.13, 0)", "conduction_bottom_at": "Γ", "least_direct_gap_eV": 2.92, "least_direct_gap_at": "Γ", "band_gap_with_spin_orbit_eV": 2.79}, "structure": {"cell": {"a": 4.102, "c": 13.799}, "sites": [["K", "2a", 0, 0, 0], ["Li", "2c", 0, 0.5, 0.25], ["Zn", "2d", 0, 0.5, 0.75], ["Se", "4e", 0, 0, 0.355]], "relaxed_in": "r²SCAN", "starting_structure": "a calculated one, made by putting other elements into a structure from the Materials Project or the Crystallography Open Database and relaxing it with the learned potential PET-OMat"}, "ground_state": {"method": "r²SCAN", "program": "dft", "energy_above_hull_meV_per_atom": 0, "band_gap_eV": 2.43, "magnetic_order": "none"}, "notes_on_the_results": {"notes": ["At their nearest, the two edges' k-points lie 0.29 Å⁻¹ apart.", "The gap with spin–orbit coupling is HSE06's, less the 0.08 eV that the coupling takes from the gap in r²SCAN on this structure."]}, "run_times": {"this_property": ["HSE06 single point with band energies (5 atoms, 72 k-points, bands at 1 k-point): 10 s on 16 vCPUs (Intel Xeon).", "r²SCAN+SOC single point with band energies (5 atoms, 72 k-points, with a search for the band edges over many further k-points): 8 s on 16 vCPUs (Intel Xeon).", "Together these used 4.8 vCPU-minutes.", "Of these, the runs added for a study of the band edges with spin–orbit coupling (methods run: r²SCAN+SOC) used 2.1 vCPU-minutes.", "A calculation may also rest on runs that weren't added for it."]}}